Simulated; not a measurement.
{"formula": "GaAl7N8", "space_group": "Cm", "property": "core-level shift in X-ray photoemission", "of": {"line": "Ga 2p", "reference": "gallium, in space group 64"}, "method": {"name": "r²SCAN without spin–orbit coupling, with a core electron taken out of one atom in a supercell of 64 atoms, and the valence electrons relaxed (ΔSCF). Our own script subtracts the reference crystal's result", "program": "VASP 6.6.1, with our DFT code and pydefect 0.10.1 for a charged supercell's images", "known_error": "In our tests on 31 lines of mostly covalent crystals with a gap and no oxygen or halogen, it missed the measured shifts by 0.3 eV on average, usually too high, and by about 0.9 in diamond, AlN and ZnS, while in ionic oxides most shifts were about 1 eV too high."}, "notes": ["The hole leaves the supercell charged. The screening part includes a correction of +0.55 eV for its periodic images, with the electrons' permittivity of 4.3 to 4.5 that our DFT code gives in r²SCAN.", "Counted from the valence band's top, as the known error's measurements of such crystals are too, a shift tells as much of that top as of the atom's charge. Counted from the Fermi level, as most spectra are, the line would lie higher by up to that top's real distance from the conduction band. The top is r²SCAN's, whose error differs between kinds of state, so a small shift between two crystals with unlike tops may be the functional's.", "A positive shift is a higher binding energy than the reference's. The initial-state part is from the level's depth in the ground state, and the screening part is positive where the hole is screened less well than in the reference. Satellites, vibrations and surfaces are left out.", "The level's depth is from the crystal's own cell, and the screening part from two runs of the supercell with the same settings, with the hole and without. There the hole's atom is a species of its own, and the others may have softer PAW files.", "The reference was calculated at its measured structure.", "The remaining notes are on the crystal's structure and ground state.", "The gap in r²SCAN is typically 20 to 30% too narrow, by our tests."], "values": {"binding_energy_from_the_valence_band_top_eV": 1115.22, "binding_energy_shift_eV": -1.18, "initial_state_part_eV": -2.8, "screening_part_eV": 1.63, "counted_from": "the valence band's top", "reference_counted_from": "the Fermi level"}, "structure": {"cell": {"a": 10.018, "b": 6.231, "c": 7.364, "beta": 132.88}, "sites": [["Ga", "2a", 0, 0, 0], ["Al", "2a", 0.0854, 0, 0.6667], ["Al", "2a", 0.5012, 0, 0.0005], ["Al", "2a", 0.5827, 0, 0.666], ["Al", "4b", 0.2511, 0.2502, 0.5007], ["Al", "4b", 0.3348, 0.2494, 0.1681], ["N", "2a", 0.3109, 0, 0.0007], ["N", "2a", 0.3929, 0, 0.6667], ["N", "2a", 0.8053, 0, 1], ["N", "2a", 0.8928, 0, 0.6602], ["N", "4b", 0.0613, 0.2506, 0.5007], ["N", "4b", 0.1471, 0.2547, 0.1709]], "relaxed_in": "r²SCAN", "starting_structure": "an ordered model of a disordered alloy, made by putting other elements into a structure from the Materials Project or the Crystallography Open Database and relaxing it with the learned potential PET-OMat"}, "ground_state": {"method": "r²SCAN", "program": "our DFT code", "energy_above_hull_meV_per_atom": 3, "magnetic_order": "none"}, "run_times": {"this_property": ["Our DFT code, r²SCAN DFPT permittivity and Born charges with their ground state (16 atoms, 63 k-points, further k-points of its own for the field's response): 10 s on 16 vCPUs (AMD EPYC).", "pydefect, image-charge correction: 2 s on 4 vCPUs (AMD EPYC).", "Its runs, timed or not, include those on its reference."]}}